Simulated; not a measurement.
{"step": "CHCHCHC* → CHCHCC* + H*", "face": "η₂-CuAl(001)", "about": "Part of a network of reactions for the thermal atomic layer deposition of CuAl on itself. The slab was cut from the crystal at rev-vdW-DF2's lattice (a = 12.064, b = 4.085, c = 6.914 Å), and is 11.3 Å thick, with its lowest 70% of atoms held and Al and Cu outermost. That cell is monoclinic, with β = 124.9°. In rev-vdW-DF2 it had the lowest surface energy of 43 endings of 6 low-index faces that aren't polar, each in its smallest cell, at chemical potentials midway between those of the film's equilibria with its two neighbouring solids. In rev-vdW-DF2's tests of this slab with Cl, CO and an adatom, a finer k-mesh than the energies' moved an energy of adsorption by up to 0.02 eV (1.6%), a wider cell (where the site was the same) by 0.01 eV (1.1%), and more held layers by 0.05 eV (3.6%), where the percentages are of those energies' mean size. The film is taken to be this form of the crystal, though it may grow in another, or be amorphous.", "method": "Plane-wave PAW DFT in our DFT code. rev-vdW-DF2 made the structures and vibrations, from starts that learned potentials proposed, and r²SCAN+rVV10, optB88-vdW and RPBE are single points on those structures. optB88-vdW is close kin to rev-vdW-DF2, so their agreement shows little, and RPBE has no dispersion, so it binds large fragments too weakly. A star marks what is adsorbed. Each fragment is alone in its cell on a clean face, where a film that grows is crowded and rough. Energies are electronic, with no zero-point energy unless they say so. The slab is Al60Cu55, with its lowest 80 atoms held, in a cell of 1.23 nm² by 27.5 Å, with a dipole correction. Its k-mesh is 2×2 shifted for structures and 3×3 shifted for energies, which are extrapolated from a Gaussian smearing of 0.2 eV. Each energy had a search for lower electronic states. rev-vdW-DF2's also tested for a magnet, and the other methods have spin only where it found one. Wavenumbers are with the slab held still, so by the reduced mass the stretch of a bond to one of its atoms is too low, by up to about half where that atom is much the lighter. Reactants and products are each at their lowest found, and apart, from runs that aren't among those timed here. Atoms count as bonded within 1.22 times the sum of their covalent radii plus 0.1 Å, and hollows of different stacking aren't told apart.", "search": "The learned potential PET-MAD began 18 scans and 40 guesses with the bonds half made, and refined the lowest, which it also tried at 24 other places. Another learned potential climbed from 32 copies of the lowest tops. DFT tried 3 of the lowest paths, and a lower one may exist. Moves between sites and conformers are taken to be faster than the step. One calculator jumped between all these structures, which is the likely cause of any warning on its trajectory's energy.", "known_errors": ["Against 15 barriers of small molecules on Ru, Rh, Ir and NiAl, derived from measurements (three are those of functionals that match molecular beams, one of them RPBE), the mean absolute error was 0.41 eV (46% of the mean size) in rev-vdW-DF2, 0.50 (55%) in r²SCAN+rVV10, 0.35 (39%) in optB88-vdW and 0.16 (18%) in RPBE. On average rev-vdW-DF2 put the 7 from the gas 0.56 eV (77%) too low, the 5 splittings on the surface 0.29 eV (31%) too low and the 3 recombinations 0.28 eV (22%) too high. In rev-vdW-DF2, 29 differences between them of over 0.2 eV (0.87 on average) were 58% off, and 86% had the right sign. So rev-vdW-DF2 missed our pass mark (0.2 eV and 25%, with differences under 50% off and 85% right in sign). RPBE met it. Trends between faces are barely tested. No measured case had a halogen, a precursor or a large ligand, or was on Mo or a silicide.", "A random 162 steps were searched again on PET-MAD alone, about three times as hard and from another seed. In rev-vdW-DF2 its top was over 0.1 eV lower (about 14% of a typical barrier) in 24, and that much higher in 11. Only 10 of the lower ones were converged saddles that lead to the products, and those were at most 0.5 eV lower.", "As a test of the program alone, VASP made r²SCAN+rVV10 single points on the same structures for 1099 steps of smaller fragments without spin. Its barriers differed from our DFT code's by a mean 0.004 eV (0.6% of their mean size), and by at most 0.03."], "outcome": "The top is a saddle that was converged on DFT's forces, with a negative curvature along its mode. DFT relaxations from its two sides gave the structures before and after it. Those could stop at 0.05 eV/Å, so either may be a shelf and no true minimum.", "top_above_the_reactants_eV": {"rev-vdW-DF2": 1.69, "r²SCAN+rVV10": 1.72, "optB88-vdW": 1.79, "RPBE": 1.95, "range": "0.26 eV, 15% of their mean size (0.10 eV without RPBE)"}, "reaction_energy_eV": {"rev-vdW-DF2": 0.67, "r²SCAN+rVV10": 0.81, "optB88-vdW": 0.54, "RPBE": 0.67, "range": "0.27 eV, 40% of their mean size (0.27 eV without RPBE)", "signs": "agree"}, "rates": {"about": "By transition-state theory, at kT/h over the highest in free energy of the top and the two sides, with no tunnelling, diffusion or count of equivalent paths. Where two fragments meet, a constant is per site, and is to be multiplied by both coverages. The adsorbate's atoms vibrate harmonically on a rigid slab, with imaginary modes and those under 50 cm⁻¹ raised to that, which understates the entropy of what is loosely bound.", "°C": [200, 300, 400], "forward": {"rev-vdW-DF2_zero_point_change_to_the_top_eV": -0.2, "rev-vdW-DF2_prefactor_over_the_top_at_300_°C_per_s": "1.7e+12", "log10_rate_constant_per_s": {"rev-vdW-DF2": [-3.8, -0.9, 1.1], "r²SCAN+rVV10": [-4.1, -1.2, 0.9], "optB88-vdW": [-4.8, -1.8, 0.4], "RPBE": [-6.6, -3.2, -0.9], "range": [2.8, 2.3, 2.0], "range_without_RPBE": [1.0, 0.9, 0.7]}}, "backward": {"rev-vdW-DF2_zero_point_change_to_the_top_eV": -0.06, "rev-vdW-DF2_prefactor_over_the_top_at_300_°C_per_s": "8.2e+11", "log10_rate_constant_per_s": {"rev-vdW-DF2": [1.6, 3.4, 4.7], "r²SCAN+rVV10": [2.9, 4.4, 5.5], "optB88-vdW": [-0.8, 1.4, 3.0], "RPBE": [-1.2, 1.1, 2.7], "range": [4.1, 3.3, 2.8], "range_without_RPBE": [3.7, 3.0, 2.5]}}}, "in_rev-vdW-DF2": {"apart": {"CHCHCHC*": "C to 2 Al and 2 Cu; C to 1 Al", "CHCHCC*": "C to 2 Al; C to 1 Al (×2)", "H*": "H to 1 Al"}, "along_the_path": {"before": {"eV_against_the_top_on_the_structures_mesh": -1.11, "parting_C2–H3_Å": 1.11, "bonded": "C to 2 Al and 2 Cu; C to 1 Al and 1 Cu; C to 1 Al; C to 2 Al"}, "top": {"eV_against_the_top_on_the_structures_mesh": 0.0, "parting_C2–H3_Å": 1.75, "bonded": "C to 2 Al and 2 Cu; C to 1 Al and 1 Cu; H to 1 Cu; C to 1 Al; C to 2 Al"}, "after": {"eV_against_the_top_on_the_structures_mesh": -0.33, "parting_C2–H3_Å": 2.66, "bonded": "C to 2 Al and 2 Cu; C to 1 Al and 1 Cu; H to 2 Al and 1 Cu; C to 2 Al"}}, "at_the_top": {"bonds_to_the_slab_Å": {"C1–Al(s)": [1.96, 2.11], "C1–Cu(s)": [2.12, 2.32], "C2–Cu(s)": [2.07], "C2–Al(s)": [2.1], "H3–Cu(s)": [1.58], "C4–Al(s)": [2.38], "C6–Al(s)": [2.07, 2.1]}, "own_bonds_Å": {"C1–C2": 1.38, "C2–C4": 1.41, "C4–H5": 1.1, "C4–C6": 1.48, "C6–H7": 1.1}, "bader_charge_e": -3.12, "bader_charges_e": {"C1": -1.21, "C2": -0.46, "H3": -0.2, "C4": -0.17, "H5": 0.05, "C6": -1.14, "H7": 0.01}, "work_function_eV": {"clean": 4.09, "with_it": 4.06}, "d_band_centre_of_the_bonded_atoms_when_clean_eV": -3.45, "largest_move_of_a_slab_atom_Å": 0.62, "wavenumbers_cm-1": "840i 198 247 309 351 360 434 468 496 580 660 705 760 905 1064 1111 1245 1456 1571 2929 2981", "structure_Å": "C1 0.00 0.00 1.03; C2 1.28 0.15 1.51; H3 2.30 -1.25 1.28; C4 2.22 1.10 1.98; H5 1.87 1.75 2.80; C6 3.66 1.11 1.63; H7 4.30 1.32 2.50; Al(s) -0.87 -1.46 0.07; Cu(s) -1.55 1.06 0.04; Cu(s) 1.74 -0.96 -0.17; Al(s) 0.93 1.62 0.05; Al(s) 4.04 2.64 0.23; Al(s) 4.24 -0.39 0.33"}}, "run_times": ["a search for a fragment's poses with the learned potential PET-MAD (122 atoms): 947 s on 16 vCPUs (Intel Xeon).", "a search for a step's saddles with the learned potential PET-MAD (122 atoms): 780 s on 16 vCPUs (AMD EPYC).", "rev-vdW-DF2 search for a saddle and its ends in our DFT code, with the learned potential PET-MAD choosing the steps, 2 runs (122 atoms): 655 to 1,508 s each on 16 vCPUs (AMD EPYC).", "rev-vdW-DF2 relaxation of a slab in our DFT code (115 atoms): 109 s on 16 vCPUs (Intel Xeon).", "rev-vdW-DF2 single point on a slab in our DFT code, with a search for lower electronic states, 3 runs (115 to 122 atoms): 61 to 728 s each on 16 vCPUs (Intel Xeon).", "r²SCAN+rVV10 single point on a slab in our DFT code, with a search for lower electronic states, 2 runs (115 to 122 atoms): 171 to 344 s each on 16 vCPUs (AMD EPYC, Intel Xeon).", "optB88-vdW single point on a slab in our DFT code, with a search for lower electronic states, 2 runs (115 to 122 atoms): 85 to 266 s each on 16 vCPUs (AMD EPYC, Intel Xeon).", "RPBE single point on a slab in our DFT code, with a search for lower electronic states, 2 runs (115 to 122 atoms): 43 to 83 s each on 16 vCPUs (AMD EPYC).", "searches for saddles and their ends with a learned potential, and not DFT (122 atoms): 7 s on one shared H100.", "rev-vdW-DF2 force constants of an adsorbate by finite differences in our DFT code, 2 runs (122 atoms): 391 to 1,291 s each on 16 vCPUs (AMD EPYC, Intel Xeon)."]}